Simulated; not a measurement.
{"formula": "SiAsTe3", "space_group": "R-3", "property": "vacancy", "of": {"defect": "Te vacancy", "charge": 0}, "method": {"name": "r²SCAN+rVV10 supercell, relaxed in a fixed cell", "program": "dft", "known_error": "In 25 pure metals the vacancy's energy was 0.3 eV from the measured one on average and up to 1.1 eV off, and five vacancies other than O's in compounds with a gap were 0.2 to 1.1 eV too low; no alloy or metallic compound was checked, and of magnetic compounds only two oxides, whose O vacancies were 0.3 and 0.9 eV too high."}, "notes": ["It is in a supercell of 70 atoms that repeats every 12.8 Å.", "Only the neutral defect was calculated, though in a crystal with a gap a charged one may cost less.", "The values leave out spin–orbit coupling.", "The remaining notes are on the crystal's structure and ground state.", "Without spin–orbit coupling, a narrow gap in r²SCAN+rVV10 of a compound of Sb, Te, Hg or Tl can be too wide as well as too narrow.", "With spin–orbit coupling a gap in r²SCAN+rVV10 is usually too narrow, so it needn't be nearer the real one than the gap without."], "caution": "Some of these results are doubtful; see the notes after them.", "structure": {"cell": {"a": 6.964, "c": 21.235}, "sites": [["Si", "6c", 0, 0, 0.0537], ["As", "6c", 0, 0, 0.3317], ["Te", "18f", 0.0026, 0.3488, 0.9127]], "relaxed_in": "r²SCAN+rVV10", "starting_structure": "a guess, made by putting other elements into another crystal's structure, and relaxing or resizing it with learned potentials"}, "values": {"formation_energy_with_its_atom_put_in_its_element_eV": 1.5, "the_same_with_no_atom_moved_eV": 2.23, "element_as": "trigonal Te (space group P3_121)", "change_of_net_moment_muB": 0.0}, "ground_state": {"method": "r²SCAN+rVV10", "program": "dft", "energy_above_hull_meV_per_atom": 2, "magnetic_order": "none"}, "notes_on_the_results": {"notes": ["Relaxing moves the nearest atoms: 1 Si by 0.52 Å inwards; 2 As by 0.17 Å outwards.", "The crystal's gap in r²SCAN+rVV10 is 0.78 eV, and the vacancy leaves no level deep in it, and no free electrons or holes. Its filled levels lie in the valence band or near it, so any electrons that it frees lie that low, which doesn't rule out a deep donor.", "One Te lies 9.2 Å away, about as far as the supercell reaches, yet its bond to one As, which is 6.5 Å from the defect, goes from 2.97 to 3.12 Å. So the distortion may be that of the defect and its copies together, and a lone one's may differ. A learned potential (PET-OMat) gave DFT its first guess. It also pushed the atoms around this vacancy to look for other minima, and the lowest that it reached in that way led DFT to the same energy as another starting structure. From the undistorted crystal, DFT reached the same energy.", "The crystal lies above a mixture that has elemental Te, so Te's chemical potential in it may be above the element's, which would raise the energy by as much."]}, "run_times": {"this_property": ["The learned potential PET-OMat, relaxations of a supercell with a vacancy (69 atoms, 1 defect position): 39 s on 16 vCPUs (AMD EPYC).", "r²SCAN+rVV10 relaxation in a fixed cell, 4 runs (2×2×2 k-mesh): from 76 s (70 atoms, 6 steps) to 2.3 min (69 atoms, 10 steps) on 16 vCPUs (AMD EPYC), summing to 7.2 min.", "r²SCAN+rVV10 single point, 9 runs: from 8 s (10 atoms, 189 k-points) to 2.0 min (69 atoms, 3×3×3 k-mesh) on 16 vCPUs (AMD EPYC), summing to 12 min.", "r²SCAN+rVV10 single point (10 atoms, 56 k-points): 9 s on 4 vCPUs (AMD EPYC).", "Together these used 5.4 vCPU-hours.", "Its runs, timed or not, include those on the perfect crystal, but not any shared ones behind its element's energy."]}}